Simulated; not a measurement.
{"formula": "Ca3Co4As4", "space_group": "I-43m", "property": "relaxed structure and formation energy", "method": {"name": "r²SCAN", "program": "dft", "known_error": "On magnetic metals in our tests, it missed measured formation enthalpies by 0.08 eV per atom and volumes by 2% on average. Its competing phases and elements may have used any of our builds. Put on one zero, their energies agreed within 0.13 meV per atom in nine of ten, but about one magnetic run in fifty ended in another state."}, "notes": ["A learned potential took the relaxation's first steps, and DFT finished it. No distortion of lower symmetry was looked for, except any that an order of spins or orbitals brings, so the crystal may be unstable against one.", "The hull is built from a list of measured and predicted phases of these elements, in the same method. Most of those were relaxed by a learned potential and then loosely by DFT, which in a few left the potential's cell as it was.", "In our tests the cohesive energies of 22 transition metals missed by 0.4 eV per atom on average, and a compound carries its elements' errors in proportion.", "The states at the Fermi level are averaged over about 0.1 eV.", "Our list of phases has no other structure of this formula, so none was compared.", "r²SCAN puts the magnetic metals Cr, Fe and Co too low in energy beside many of their compounds, so one that has been made can seem unstable, most of all where that element is among its competing phases. In our tests, the formation energies of CoSb, Co₂P, Zr₂Co, HfCo₂, FeGe, FeSi and Cr₃Si lay about 0.1 to 0.2 eV per atom above measured ones, but those of Pt's alloys with Cr or Fe (CrPt₃, FePt, FePt₃ and Fe₃Pt) lay about as far below.", "r²SCAN can give a metal moments that are too large, or that the real one lacks, and can choose the wrong order."], "structure": {"cell": {"a": 7.257}, "sites": [["Ca", "6b", 0, 0.5, 0.5], ["Co", "8c", 0.1293, 0.1293, 0.1293], ["As", "8c", 0.312, 0.312, 0.312]], "relaxed_in": "r²SCAN", "before_relaxation": {"source": "a calculated one from the Alexandria database", "space_group": "I-43m", "cell": {"a": 7.287}, "sites": [["Ca", "6b", 0, 0.5, 0.5], ["Co", "8c", 0.1316, 0.1316, 0.1316], ["As", "8c", 0.3126, 0.3126, 0.3126]]}}, "values": {"formation_energy_eV_per_atom": -0.663, "energy_above_hull_meV_per_atom": 77, "cohesive_energy_eV_per_atom": 3.99, "band_gap_eV": 0.0, "states_at_fermi_level_per_eV_per_atom": 0.34, "unenhanced_sommerfeld_coefficient_mJ_per_K2_per_mol_of_atoms": 0.8, "density_g_per_cm3": 5.7, "volume_Å3_per_atom": 17.38, "magnetic_order": "antiferromagnetic", "kind_of_order_is_decided_in_this_method": true, "net_moment_μB_per_formula_unit": 0.0, "dimensions_of_bonding": 3, "is_polar": false, "nearest_neighbours_Å": {"Co–As": 2.3, "Ca–As": 2.97}, "neighbours": {"Ca": "8 As (4 at 2.97 and 4 at 3.48 Å) and 4 Co at 3.00 Å [CaAs₈ triangular dodecahedron]", "Co": "4 As (1 at 2.30 and 3 at 2.38 Å) and 3 Co at 2.65 Å [CoAs₄ tetrahedron]", "As": "4 Co (1 at 2.30 and 3 at 2.38 Å) and 6 Ca (3 at 2.97 and 3 at 3.48 Å)"}, "shortest_distances_of_other_pairs_Å": {"Ca–Ca": 3.63}, "lowest_mixture_of_other_formulas": [{"formula": "CaAs", "space_group": "P-62m", "share_of_atoms": 0.545, "formation_energy_eV_per_atom": -1.288, "structure_is_from": "the Materials Project"}, {"formula": "Co", "share_of_atoms": 0.318}, {"formula": "CoAs2", "space_group": "P2_1/c", "share_of_atoms": 0.136, "formation_energy_eV_per_atom": -0.277, "structure_is_from": "the Materials Project"}], "energy_above_that_mixture_meV_per_atom": 77}, "notes_on_the_results": {"notes": ["Through its 8 As, Ca shares faces with 4 Ca and 4 Co, edges with 8 Ca and 4 Co, and corners with 8 Ca and 12 Co. Through its 4 As, Co shares faces with 3 Ca, edges with 3 Ca and 3 Co, and corners with 9 Ca and 6 Co (Co–As–Co 140°).", "The formation energy is relative to fcc Ca, ferromagnetic fcc Co (lower in r²SCAN than its usual form) and black As (not its usual form).", "The relaxed crystal is itself among the listed phases, one from Alexandria."]}, "run_times": {"relaxation_and_ground_state": ["The learned potential PET-OMat, first guess at the structure, which DFT may not use (11 atoms): 7 s on 4 vCPUs (AMD EPYC).", "r²SCAN single point, 6 runs: from 9 s (11 atoms, 7×7×7 k-mesh, light settings) to 37 s (22 atoms, 128 k-points, spin-polarised, light settings) on 4 vCPUs (AMD EPYC), summing to 2.1 min.", "r²SCAN single point, 6 runs (spin-polarised): from 18 s (11 atoms, 7×7×7 k-mesh, light settings) to 32 s (22 atoms, 128 k-points, light settings) on 16 vCPUs, summing to 2.3 min.", "r²SCAN relaxation, 2 runs (spin-polarised, 5 steps): 16 s (11 atoms, 6×6×6 k-mesh) and 18 s (22 atoms, 5×5×5 k-mesh) on 16 vCPUs (AMD EPYC).", "r²SCAN single point with band energies (22 atoms, 256 k-points, bands at 51 k-points, spin-polarised): 57 s on 16 vCPUs (AMD EPYC).", "Together these used 71 vCPU-minutes."]}}